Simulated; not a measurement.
{"formula": "SrCu6Ga6", "space_group": "Immm", "property": "orbital make-up of the electronic states", "method": {"name": "r²SCAN, with Löwdin's projections of the states", "program": "our DFT code", "known_error": "In our tests on 61 crystals, our DFT code and VASP agreed within 0.05 eV on a centre and 1 point on a share nine times in ten, but another choice of orbitals often changes a share by 10 to 60% of itself, and typically moves a centre by 0.1 eV, or by 0.3 for an early metal's d and 0.7 for a metal's p."}, "notes": ["Our DFT code projects the states on free atoms' orbitals, made orthogonal by Löwdin's method, and our own script averages over energy, so counts and shares are approximate.", "A shell's centre is the mean energy of the middle 80% of its filled states, over all its element's atoms, and its marks are the means around their 10% and 90% points. Its count includes its share of the bonds, so a formally empty shell has one too.", "Energies are from the Fermi level, and states are counted down to −12 eV, or −17 for Ga 4s and Ga 4p. A shell may have gaps between its marks, so its centre is a mean and needn't be a level. Weight in a distant band can pull a mark far out, and the centre too.", "Densities of states are of both spins, and are converged to about 5%, except beside narrow peaks and in dips. Those at the Fermi level are averaged over about 0.1 eV, so beside a steep edge they take in its tail.", "The rest of the states lies in shells that aren't named, such as most elements' outer s, or in no orbital, as between the atoms. Most metals' empty p shells aren't projected on, so their neighbours' counts and shares take in part of that weight.", "The empty d shell of Sr is projected on for the shares, and not for the counts.", "The d shell of Sr is wide enough to take in part of the neighbours' states, so its weight at the Fermi level can be too high."], "values": {"filled_shells": {"Cu 3d": {"electrons_per_atom": 9.7, "centre_eV": -3.43, "lower_mark_eV": -4.6, "upper_mark_eV": -2.4}, "Ga 4s": {"electrons_per_atom": 1.2, "centre_eV": -6.35, "lower_mark_eV": -10.1, "upper_mark_eV": -1.7}, "Ga 4p": {"electrons_per_atom": 2.4, "centre_eV": -3.67, "lower_mark_eV": -8.4, "upper_mark_eV": -0.7}}, "states_at_the_fermi_level_per_eV_per_atom": 0.29, "mean_states_per_eV_per_atom_in_ranges_from_the_fermi_level": {"−1.5 to 0 eV": 0.39, "−0.3 to 0 eV": 0.27, "0 to 0.3 eV": 0.25, "0 to 1.5 eV": 0.24}, "shares_at_the_fermi_level_percent": {"Ga 4p": 47, "Cu 3d": 17, "Sr 4d": 15, "Ga 4s": 8, "the rest": 12}, "states_at_the_fermi_level_per_eV_per_atom_of_its_element": {"Sr 4d": 0.58, "Cu 3d": 0.11, "Ga 4s": 0.053, "Ga 4p": 0.3}}, "structure": {"cell": {"a": 5.065, "b": 8.659, "c": 8.802}, "sites": [["Sr", "2a", 0, 0, 0], ["Cu", "4h", 0, 0.2603, 0.5], ["Cu", "8k", 0.25, 0.25, 0.25], ["Ga", "4g", 0, 0.3494, 0], ["Ga", "4i", 0, 0, 0.3517], ["Ga", "4j", 0.5, 0, 0.2088]], "relaxed_in": "r²SCAN", "starting_structure": "a calculated one from the Alexandria database"}, "ground_state": {"method": "r²SCAN", "program": "our DFT code", "energy_above_hull_meV_per_atom": 42, "magnetic_order": "none"}, "notes_on_the_results": {"notes": ["Within 1.5 eV of the Fermi level the density of states, per eV and atom and averaged over about 0.1 eV, is highest (0.52) at −1.25 eV. Within 1.5 eV of the Fermi level it is lowest (0.22) at +0.35 eV."]}, "run_times": {"this_property": ["Our DFT code, r²SCAN single point with density of states, 2 runs (13 atoms, 8×8×8 k-mesh, 15×15×15 k-mesh for the density of states): 53 to 67 s each on 16 vCPUs (AMD EPYC).", "Of these, the runs added for the analysis of the shells (methods run: r²SCAN) used 18 vCPU-minutes.", "Of these, the runs added for the analysis of the Fermi level (methods run: r²SCAN) used 14 vCPU-minutes.", "A calculation may also rest on runs that weren't added for it."]}}